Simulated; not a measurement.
{"formula": "Sr2Pt3Al5", "space_group": "Ibam", "property": "plasma frequency and Fermi velocity", "method": {"name": "r²SCAN", "program": "The DFT code and BoltzTraP2 26.3.1", "known_error": "In our tests on 28 metals, its plasma frequencies missed the measured ones by 13% in the median and were mostly too high, most of all in the magnets Fe and FeSn, at 1.7 and 2.6 times the measured."}, "notes": ["BoltzTraP2 interpolated the bands from 6141 irreducible k-points. The sums over the Fermi surface are at 300 K, without spin–orbit coupling. The plasma frequency is Drude's, unscreened. All electrons are taken to have one mean free path λ, which isn't calculated. Correlations that make electrons heavier are left out."], "values": {"plasma_frequency_eV": 3.05, "rms_fermi_velocity_1e5_m_per_s": 4.23, "resistivity_times_mean_free_path_1e-16_ohm_m2": 24.1, "lowest_plasma_frequency_eV": 2.52, "highest_plasma_frequency_eV": 3.38, "resistivity_times_mean_free_path_along_best_axis_1e-16_ohm_m2": 20.0, "resistivity_times_mean_free_path_along_worst_axis_1e-16_ohm_m2": 34.6}, "structure": {"cell": {"a": 10.576, "b": 12.584, "c": 5.962}, "sites": [["Sr", "8j", 0.2301, 0.3629, 0], ["Pt", "4a", 0, 0, 0.25], ["Pt", "8j", 0.1075, 0.6365, 0], ["Al", "4b", 0.5, 0, 0.25], ["Al", "8g", 0, 0.2224, 0.25], ["Al", "8j", 0.1558, 0.0973, 0]], "relaxed_in": "r²SCAN", "starting_structure": "a calculated one from the Alexandria database"}, "ground_state": {"method": "r²SCAN", "program": "dft", "energy_above_hull_meV_per_atom": 59, "magnetic_order": "none"}, "notes_on_the_results": {"notes": ["The plasma frequency is 3.38 eV along c, 3.17 along b and 2.52 along a, with a root mean square of 3.05. On their own k-mesh, these sums have 0.39 states per eV and atom at the Fermi level.", "The resistivity times λ is 20.0 × 10⁻¹⁶ Ω m² along c, 22.0 along b and 34.6 along a, with a harmonic mean of 24.1."]}, "run_times": {"this_property": ["r²SCAN single point with band energies, 19 runs (20 atoms, 144 k-points): from 16 s (bands at 51 k-points) to 67 s (bands at 877 k-points) on 16 vCPUs (AMD EPYC), summing to 15 min.", "BoltzTraP2, band interpolation and Boltzmann transport, 5 runs (20 atoms, 9 bands): from 3 s (51 irreducible k-points) to 24 s (1,976 irreducible k-points) on 4 vCPUs (AMD EPYC), summing to 40 s.", "BoltzTraP2, band interpolation and Boltzmann transport (20 atoms, 9 bands, 6,141 irreducible k-points): 2.5 min on 32 vCPUs (AMD EPYC).", "Together these used 5.4 vCPU-hours."]}}